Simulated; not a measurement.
{"formula": "LaCr3(BO3)4", "space_group": "R32", "property": "relaxed structure and formation energy", "method": {"name": "r²SCAN+U (U = 1 eV on Cr)", "program": "dft", "known_error": "On oxides and halides with a U in our tests, it missed measured formation enthalpies by 0.03 eV per atom and volumes by 1% on average. Its competing phases and elements may have used any of our builds. Put on one zero, their energies agreed within 0.13 meV per atom in nine of ten, but about one magnetic run in fifty ended in another state."}, "notes": ["A learned potential took the relaxation's first steps, and DFT finished it. No distortion of lower symmetry was looked for, except any that an order of spins or orbitals brings, so the crystal may be unstable against one.", "The hull is built from a list of measured and predicted phases of these elements, in the same method. Most of those were relaxed by a learned potential and then loosely by DFT, which in a few left the potential's cell as it was.", "The energies of the metals with a U, and of O₂, F₂ and Cl₂, each have a shift that is fitted to measured formation enthalpies.", "A label such as B1 counts that element's sites, in the structure's order.", "Our list of phases has no other structure of this formula, so none was compared.", "In our tests on oxides, the gap in r²SCAN with a U missed measured ones by 0.5 eV on average, and was about as often too wide as too narrow.", "r²SCAN+U can choose the wrong magnetic order, or give one to a crystal that really has none."], "caution": "Some of these results are doubtful; see the notes after them.", "structure": {"cell": {"a": 9.561, "c": 7.587}, "sites": [["La", "3a", 0, 0, 0], ["Cr", "9d", 0.5567, 0, 0], ["B", "3b", 0, 0, 0.5], ["B", "9e", 0.4405, 0, 0.5], ["O", "9e", 0.586, 0, 0.5], ["O", "9e", 0.8552, 0, 0.5], ["O", "18f", 0.0308, 0.2197, 0.1887]], "relaxed_in": "r²SCAN+U (U = 1 eV on Cr)", "before_relaxation": {"source": "a calculated one from the Alexandria database", "space_group": "R32", "cell": {"a": 9.662, "c": 7.724}, "sites": [["La", "3a", 0, 0, 0], ["Cr", "9d", 0.5554, 0, 0], ["B", "3b", 0, 0, 0.5], ["B", "9e", 0.4421, 0, 0.5], ["O", "9e", 0.5871, 0, 0.5], ["O", "9e", 0.8559, 0, 0.5], ["O", "18f", 0.0285, 0.2173, 0.1875]]}}, "values": {"formation_energy_eV_per_atom": -2.762, "energy_above_hull_meV_per_atom": 8, "band_gap_eV": 3.11, "gap_is_direct": true, "least_direct_gap_eV": 3.11, "density_g_per_cm3": 4.4, "volume_Å3_per_atom": 10.01, "magnetic_order": "ferromagnetic", "kind_of_order_is_decided_in_this_method": false, "net_moment_μB_per_formula_unit": 9.0, "dimensions_of_bonding": 3, "is_polar": false, "nearest_neighbours_Å": {"B–O": 1.36, "Cr–O": 1.94, "La–O": 2.44}, "neighbours": {"La": "6 O at 2.44 Å [distorted LaO₆ trigonal prism; 6 more O at 3.15 Å]", "Cr": "6 O (2 at 1.94, 2 at 2.01 and 2 at 2.03 Å) [CrO₆ octahedron, angles 79 to 96°]", "B1 and B2": "3 O at 1.36 to 1.39 Å", "O1 and O2": "1 B at 1.38 to 1.39 Å and 2 Cr at 2.01 to 2.03 Å", "O3": "1 B at 1.36 Å, 1 Cr at 1.94 Å (B–O–Cr 135°) and 1 La at 2.44 Å"}, "shortest_distances_of_other_pairs_Å": {"Cr–Cr": 3.12, "La–Cr": 3.78}, "lowest_mixture_of_other_formulas": [{"formula": "CrBO3", "space_group": "R-3c", "share_of_atoms": 0.75, "formation_energy_eV_per_atom": -2.55, "structure_is_from": "the Materials Project"}, {"formula": "LaBO3", "space_group": "Pnma", "share_of_atoms": 0.25, "formation_energy_eV_per_atom": -3.432, "structure_is_from": "the Materials Project"}], "energy_above_that_mixture_meV_per_atom": 8}, "notes_on_the_results": {"notes": ["Through its 6 O, La shares corners with 6 Cr and 6 B. Through its 6 O, Cr shares edges with 2 Cr, and corners with 2 La and 6 B. Through its 3 O, B1 shares corners with 6 Cr. Through its 3 O, B2 shares corners with 2 La and 4 Cr.", "The formation energy is relative to double hcp La, Cr's fitted energy, α-rhombohedral B and O₂'s fitted energy.", "The relaxed crystal is itself among the listed phases, one from Alexandria.", "The magnetic order is undecided, since the lowest states are too close to rank with confidence.", "The gap depends on the order: in r²SCAN+U and on the same k-points, another state, with a net moment of 3.0 μB per formula unit, has a gap that is 0.26 eV wider.", "Occupations of the d shells' natural orbitals, out of 1 for each spin, with U = 1 eV on Cr: Cr, majority 0.98 × 3, 0.29 × 2 and minority 0.23, 0.22, 0.08 × 2, 0.07.", "The band gap is direct, at Γ. Both edges of the gap belong to the majority spin."]}, "run_times": {"relaxation_and_ground_state": ["The learned potential PET-OMat, first guess at the structure, which DFT may not use (20 atoms): 11 s on 4 vCPUs (Intel Xeon).", "r²SCAN+U single point, 12 runs: from 9 s (20 atoms, 28 k-points, spin-polarised, light settings) to 71 s (40 atoms, 14 k-points, spin-polarised, light settings) on 4 vCPUs, summing to 4.6 min.", "r²SCAN+U single point, 6 runs (spin-polarised): from 5 s (40 atoms, 16 k-points, light settings) to 53 s (80 atoms, 4×4×4 k-mesh) on 16 vCPUs, summing to 2.3 min.", "r²SCAN+U relaxation (20 atoms, 54 k-points, spin-polarised, 6 steps): 29 s on 4 vCPUs (Intel Xeon 6975P-C).", "r²SCAN+U relaxation (20 atoms, 256 k-points, spin-polarised, 5 steps): 6 s on one H100 GPU.", "r²SCAN+U single point with band energies (20 atoms, 256 k-points, bands at 63 k-points, spin-polarised): 19 s on 16 vCPUs (AMD EPYC).", "r²SCAN+U single point with band energies (20 atoms, 256 k-points, bands at 9 k-points, spin-polarised): 1.9 min on 4 vCPUs (Intel Xeon Platinum 8259CL).", "Together these used 71 vCPU-minutes and 6 s of an H100."]}}